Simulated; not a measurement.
{"formula": "Sr4AsCl5", "space_group": "C2/m", "property": "spin–orbit splittings at the band edges", "method": {"name": "r²SCAN with spin–orbit coupling", "program": "dft", "known_error": "In our tests on 11 semiconductors with no atom heavier than tellurium, r²SCAN's split-off energies were typically 5% under the measured ones (in Carrier and Wei, arXiv:cond-mat/0403409), while its gaps are usually too narrow, and its spin splittings have had only one test against measurement (Sakano et al., arXiv:1205.3005)."}, "notes": ["The bands, and so the gap, were made self-consistent with spin–orbit coupling, with no atom moved.", "The crystal has an inversion, which with time reversal keeps every level twofold, so no band's spins are split.", "Coordinates of k are in the reciprocal axes of the conventional cell.", "The remaining notes are on the crystal's structure and ground state.", "The gap of a halide in r²SCAN+rVV10 is typically 25 to 35% too narrow, by our tests."], "values": {"r²SCAN_gap_without_the_coupling_eV": 2.44, "r²SCAN_gap_with_the_coupling_eV": 2.43, "valence_top_at": "Γ", "conduction_bottom_at": "zone-boundary point k = (1, 0, 0)", "valence_spin_splitting_meV": 0, "valence_spin_splitting_coefficient_α_eV_Å": 0, "conduction_spin_splitting_meV": 0, "conduction_spin_splitting_coefficient_α_eV_Å": 0}, "structure": {"cell": {"a": 18.401, "b": 4.454, "c": 7.586, "beta": 96.84}, "sites": [["Sr", "4i", 0.1473, 0, 0.8501], ["Sr", "4i", 0.4476, 0, 0.7351], ["As", "2a", 0, 0, 0], ["Cl", "2c", 0, 0, 0.5], ["Cl", "4i", 0.31, 0, 0.8923], ["Cl", "4i", 0.3505, 0, 0.3909]], "relaxed_in": "r²SCAN+rVV10", "starting_structure": "a calculated one from the Alexandria database"}, "ground_state": {"method": "r²SCAN+rVV10", "program": "dft", "energy_above_hull_meV_per_atom": 48, "magnetic_order": "none"}, "notes_on_the_results": {"notes": ["Without the coupling, neither edge is a threefold level that lies clear of the other bands, so no split-off energy is given."]}, "run_times": {"this_property": ["r²SCAN single point, 2 runs (10 atoms): 10 s (36 k-points) and 24 s (144 k-points) on 4 vCPUs (Intel Xeon).", "r²SCAN single point with band energies (10 atoms, 36 k-points, bands at 85 k-points): 13 s on 16 vCPUs (Intel Xeon).", "r²SCAN single point with band energies (10 atoms, 36 k-points, bands at 10 k-points): 7 s on 4 vCPUs (Intel Xeon).", "r²SCAN+SOC single point with band energies (10 atoms, 36 k-points, with a search for the band edges over many further k-points): 14 s on 16 vCPUs (Intel Xeon).", "Together these used 9.9 vCPU-minutes."]}}